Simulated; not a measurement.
{"formula": "BaZnSe2", "space_group": "Pnma", "property": "electric field gradients and quadrupole couplings", "method": {"name": "r²SCAN+rVV10", "program": "dft", "known_error": "In our tests on 74 crystals, 83 quadrupole couplings of various elements lay typically 10% from the measured ones, and within 25% four times in five, though small ones can be far off."}, "notes": ["The gradients are for atoms at rest. Vzz is the tensor's principal value of largest size. A coupling is the size of eQVzz/h, for the isotope's tabulated quadrupole moment Q (Stone, IAEA, INDC(NDS)-0833, 2021). A site's number counts its element's sites in the structure's order.", "The remaining notes are on the crystal's structure and ground state.", "The gap in r²SCAN+rVV10 is typically 20 to 30% too narrow, by our tests."], "values": {"sites": {"Ba": {"Vzz_1e21_V_per_m2": -3.55, "asymmetry": 0.75, "isotope": "137Ba", "quadrupole_coupling_size_MHz": 20.3, "highest_NQR_line_MHz": 11.0}, "Zn": {"Vzz_1e21_V_per_m2": -5.49, "asymmetry": 0.06, "Vzz_axis": "towards a neighbouring Se", "isotope": "67Zn", "quadrupole_coupling_size_MHz": 16.2, "highest_NQR_line_MHz": 4.86}, "Se1": {"Vzz_1e21_V_per_m2": -9.26, "asymmetry": 0.39}, "Se2": {"Vzz_1e21_V_per_m2": 16.4, "asymmetry": 0.03}}}, "structure": {"cell": {"a": 7.191, "b": 4.206, "c": 15.316}, "sites": [["Ba", "4c", 0.0472, 0.25, 0.1557], ["Zn", "4c", 0.3903, 0.25, 0.9366], ["Se", "4c", 0.2246, 0.25, 0.5193], ["Se", "4c", 0.272, 0.25, 0.7935]], "relaxed_in": "r²SCAN+rVV10", "starting_structure": "a calculated one from the Alexandria database"}, "ground_state": {"method": "r²SCAN+rVV10", "program": "dft", "energy_above_hull_meV_per_atom": 67, "magnetic_order": "none"}, "notes_on_the_results": {"notes": ["Among the atoms of Zn, Vzz lies along 2 different directions."]}, "run_times": {"this_property": ["r²SCAN+rVV10 single point with electric field gradients (16 atoms, 84 k-points): 13 s on 16 vCPUs (AMD EPYC)."]}}